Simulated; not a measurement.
{"formula": "SrRuO3", "space_group": "Cm", "property": "Bader charges", "method": {"name": "r²SCAN, with Bader's analysis of the density", "program": "our DFT code", "known_error": "In our tests on over 100 crystals, our DFT code's and VASP's mean charges of an element differed by 0.01 e in the median, and by about 0.3 e at most, in perchlorates, where our DFT code's match a calculation with all the electrons."}, "notes": ["Sites are numbered by element in the order of the structure's list, and are given only where an element's atoms differ by 0.05 e or more.", "A Bader charge is not an oxidation state: in a salt it's usually smaller, and in an alloy it also counts how the atoms share the space.", "Our own script averages the atoms' charges, and gives any maximum of the density on a bond between two like atoms of a non-metal or metalloid to those atoms.", "The remaining notes are on the crystal's structure and ground state.", "r²SCAN can choose the wrong magnetic order, or give one to a crystal that really has none."], "caution": "The crystal's structure or ground state is in some doubt; see the notes after the results.", "structure": {"cell": {"a": 9.698, "b": 5.607, "c": 7.668, "beta": 113.41}, "sites": [["Sr", "2a", 0, 0, 0], ["Sr", "2a", 0.1979, 0, 0.6389], ["Sr", "2a", 0.42, 0, 0.2804], ["Ru", "2a", 0.5797, 0, 0.7977], ["Ru", "2a", 0.7222, 0, 0.1471], ["Ru", "2a", 0.8164, 0, 0.4994], ["O", "2a", 0.5025, 0, 0.004], ["O", "2a", 0.6497, 0, 0.5942], ["O", "2a", 0.9411, 0, 0.3426], ["O", "4b", 0.1999, 0.2475, 0.3148], ["O", "4b", 0.2358, 0.2629, 0.9587], ["O", "4b", 0.4316, 0.2573, 0.6811]], "relaxed_in": "r²SCAN", "starting_structure": "a calculated one from the Open Quantum Materials Database"}, "values": {"mean_charges_e": {"Sr": 1.66, "Ru": 1.72, "O": -1.13}, "charges_of_unlike_sites_e": {"Ru1": 1.76, "Ru2": 1.63, "Ru3": 1.76, "O1": -1.1, "O2": -1.14, "O3": -1.14, "O4": -1.11, "O5": -1.13, "O6": -1.15}, "mean_basin_volumes_Å3": {"Sr": 16.3, "Ru": 10.3, "O": 12.4}}, "ground_state": {"method": "r²SCAN", "program": "our DFT code", "energy_above_hull_meV_per_atom": 51, "magnetic_order": "antiferromagnetic"}, "notes_on_the_results": {"notes": ["The remaining notes are on the crystal's structure and ground state.", "The crystal's relaxation began in space group R-3m with 15 atoms in the primitive cell, and didn't keep that symmetry.", "The crystal lies 51 meV per atom above another structure of this formula, one from the Materials Project in space group Pnma.", "Against the structure on which the magnetic orders were first compared, the lowest one's relaxation strains the crystal by up to 2.0% and shifts atoms by up to 0.52 Å.", "Without a U, the gap in r²SCAN of a compound with moments on an open d shell can be several times too narrow.", "The ground state leaves out spin–orbit coupling, which is strong on Ru, and can change or remove the moments, and with them the order and any gap."]}, "run_times": {"this_property": ["Our DFT code, r²SCAN single point with Bader charges (30 atoms, 250 k-points, spin-polarised): 3.8 min on 16 vCPUs (AMD EPYC)."]}}